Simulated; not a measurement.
{"formula": "V6Fe5Co", "space_group": "Immm", "property": "relaxed structure and formation energy", "method": {"name": "r²SCAN", "program": "dft", "known_error": "On magnetic metals in our tests, it missed measured formation enthalpies by 0.08 eV per atom and volumes by 2% on average. Its competing phases and elements may have used any of our builds. Put on one zero, their energies agreed within 0.13 meV per atom in nine of ten, but about one magnetic run in fifty ended in another state."}, "notes": ["A learned potential took the relaxation's first steps, and DFT finished it. No distortion of lower symmetry was looked for, except any that an order of spins or orbitals brings, so the crystal may be unstable against one.", "The hull is built from a list of measured and predicted phases of these elements, in the same method. Most of those were relaxed by a learned potential and then loosely by DFT, which in a few left the potential's cell as it was.", "In our tests the cohesive energies of 22 transition metals missed by 0.4 eV per atom on average, and a compound carries its elements' errors in proportion.", "The states at the Fermi level are averaged over about 0.1 eV.", "A label such as V1 counts that element's sites, in the structure's order.", "The formation energy is relative to bcc V, ferromagnetic bcc Fe and ferromagnetic fcc Co (lower in r²SCAN than its usual form).", "Our list of phases has no other structure of this formula, so none was compared.", "r²SCAN puts the magnetic metals Cr, Fe and Co too low in energy beside many of their compounds, so one that has been made can seem unstable, most of all where that element is among its competing phases. In our tests, the formation energies of CoSb, Co₂P, Zr₂Co, HfCo₂, FeGe, FeSi and Cr₃Si lay about 0.1 to 0.2 eV per atom above measured ones, but those of Pt's alloys with Cr or Fe (CrPt₃, FePt, FePt₃ and Fe₃Pt) lay about as far below.", "r²SCAN can give a metal moments that are too large, or that the real one lacks, and can choose the wrong order."], "structure": {"cell": {"a": 4.126, "b": 5.832, "c": 12.403}, "sites": [["V", "4g", 0, 0.2493, 0], ["V", "8l", 0, 0.2495, 0.3331], ["Fe", "2b", 0, 0.5, 0.5], ["Fe", "4i", 0, 0, 0.1677], ["Fe", "4j", 0.5, 0, 0.3377], ["Co", "2c", 0.5, 0.5, 0]], "relaxed_in": "r²SCAN", "before_relaxation": {"source": "a calculated one from the Alexandria database", "space_group": "Immm", "cell": {"a": 4.068, "b": 5.764, "c": 12.206}, "sites": [["V", "4g", 0, 0.2474, 0], ["V", "8l", 0, 0.2512, 0.3322], ["Fe", "2b", 0, 0.5, 0.5], ["Fe", "4i", 0, 0, 0.1671], ["Fe", "4j", 0.5, 0, 0.3363], ["Co", "2c", 0.5, 0.5, 0]]}}, "values": {"formation_energy_eV_per_atom": -0.051, "energy_above_hull_meV_per_atom": 84, "cohesive_energy_eV_per_atom": 4.72, "band_gap_eV": 0.0, "states_at_fermi_level_per_eV_per_atom": 0.91, "unenhanced_sommerfeld_coefficient_mJ_per_K2_per_mol_of_atoms": 2.14, "density_g_per_cm3": 7.16, "volume_Å3_per_atom": 12.44, "magnetic_order": "ferrimagnetic", "kind_of_order_is_decided_in_this_method": true, "net_moment_μB_per_formula_unit": 1.53, "dimensions_of_bonding": 3, "is_polar": false, "nearest_neighbours_Å": {"V–Fe": 2.49, "V–Co": 2.53}, "neighbours": {"V1": "6 Fe (2 at 2.49, 2 at 2.52 and 2 at 2.54 Å), 2 Co at 2.53 Å and 6 V (1 at 2.91 and 5 at 2.92 Å)", "V2": "7 Fe (1 at 2.52, 5 at 2.53 and 1 at 2.57 Å), 1 Co at 2.53 Å and 6 V (1 at 2.91 and 5 at 2.92 Å)", "Fe1": "8 V (4 at 2.52 and 4 at 2.53 Å), 2 Co at 2.92 Å and 4 Fe at 2.93 Å", "Fe2": "8 V (2 at 2.52, 4 at 2.53 and 2 at 2.54 Å) and 6 Fe (2 at 2.92, 2 at 2.93 and 2 at 2.95 Å)", "Fe3": "8 V (2 at 2.49, 4 at 2.53 and 2 at 2.57 Å), 2 Co at 2.88 Å and 4 Fe (2 at 2.92 and 2 at 2.95 Å)", "Co": "8 V at 2.53 Å and 6 Fe (4 at 2.88 and 2 at 2.92 Å)"}, "lowest_mixture_of_other_formulas": [{"formula": "VFe2", "space_group": "I4/mmm", "share_of_atoms": 0.6, "formation_energy_eV_per_atom": -0.127, "structure_is_by_analogy": true}, {"formula": "V3Co", "space_group": "Pm-3n", "share_of_atoms": 0.333, "formation_energy_eV_per_atom": -0.16, "structure_is_from": "the Materials Project"}, {"formula": "V3Fe", "space_group": "P4/mmm", "share_of_atoms": 0.067, "formation_energy_eV_per_atom": -0.085, "structure_is_by_analogy": true}], "energy_above_that_mixture_meV_per_atom": 84}, "run_times": {"relaxation_and_ground_state": ["The learned potential PET-OMat, first guess at the structure, which DFT may not use (12 atoms): 10 s on 4 vCPUs (AMD EPYC).", "r²SCAN single point, 2 runs (12 atoms, spin-polarised): 20 s (64 k-points) and 38 s (192 k-points, light settings) on 4 vCPUs (AMD EPYC).", "r²SCAN relaxation, 3 runs (spin-polarised, 6 steps): from 11 s (12 atoms, 243 k-points) to 28 s (24 atoms, 140 k-points) on 16 vCPUs (AMD EPYC), summing to 50 s.", "r²SCAN single point, 43 runs (12 atoms, light settings): from 7 s (240 k-points) to 30 s (240 k-points, spin-polarised) on 4 vCPUs (AMD EPYC), summing to 13 min.", "r²SCAN single point, 26 runs (spin-polarised): from 8 s (24 atoms, 120 k-points, light settings) to 66 s (12 atoms, 240 k-points, light settings) on 16 vCPUs, summing to 7.1 min.", "r²SCAN single point with band energies (12 atoms, 576 k-points, bands at 249 k-points, spin-polarised): 18 s on 16 vCPUs (AMD EPYC).", "Together these used 3.1 vCPU-hours."]}}